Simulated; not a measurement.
{"material": "amorphous SiO₂/largely crystalline HfO₂ with an oxide layer of 50% Ga and 50% In", "family": "dipole layers between amorphous silica and largely crystalline hafnia", "design": {"dopant": "Ga", "codopant": "In", "share": 50}, "added_cations_1e14_per_cm2": {"Ga": 3.63, "In": 3.63}, "method": "Learned potentials made this structure. NEP89 quenched the two films, and PET-MAD relaxed them, and then, with every mass set to 25 u, melted the middle of the stack at 5000 K, held it at 3200 K for 4.5 ps, cooled it to 1400 K in 9 ps and then to 100 K, and relaxed it. r²SCAN at 500 eV (PAW, Γ point, dipole correction) then relaxed it for up to 12 steps, towards 0.12 eV/Å. Atoms tagged 0 stayed where the potentials put them, and those tagged 2 moved as one body. The undoped stacks' and crystalline oxides' values were calculated beforehand in the DFT code, with the same PAW files. A threshold shift is the vacuum step of a blank, which is the same stack with a layer of HfO₂, less this stack's.", "check_against_measurements": "This method missed its check: for six elements, differences between mean shifts were 0.32 V off, where 0.25 was allowed and predicting no change gives 0.44. That supports a large change's direction, and not its size. The other quantities are unchecked. No measured shift was compared for Ga. No measured shift was compared for In.", "limits": "There is no silicon channel, gate metal or fixed charge, and the layer was put at the interface by hand. The potentials have no explicit long-range electrostatics. PET-MAD's energies favour large dipoles more than r²SCAN's do, so it probably exaggerates differences between layers. The slab's free faces can set its gap. The melt's height is fixed by an assumed volume for each oxide, which the added thickness mostly repeats.", "note": "This is one small glass. Its step scatters from glass to glass by 0.6 to 1.2 V, depending on the layer, so only the mean of many is a prediction. A state's shares are as the DFT code divides it among the atoms, and another division would give other shares.", "zero_of_the_shifts": "The blank only adds HfO₂ to HfO₂, which should shift nothing, yet its vacuum step lies 0.26 ± 0.05 V from that of the stack with no layer, for an unknown cause. So the zero of these shifts is unsure by about that much, and those from the blank were mostly more negative than the measured ones. This layer's mean shift is negative from the blank and positive from the stack with no layer, so the calculation doesn't show which way it moves a threshold.", "threshold_shift_of_all_cells_V": {"mean": -0.091, "standard_error": 0.069, "cells": 128, "mean_from_the_stack_with_no_layer": 0.173}, "r2SCAN": {"vacuum_step_hafnia_less_silica_eV": -1.3, "slab_gap_eV": 3.575, "highest_filled_state_shares": {"O": 0.95, "Si": 0.0, "Hf": 0.04, "In": 0.0, "Ga": 0.0}, "lowest_empty_state_shares": {"O": 0.57, "Si": 0.02, "Hf": 0.09, "In": 0.2, "Ga": 0.12}, "threshold_shift_V": 0.07, "largest_force_left_eV_per_angstrom": 0.088, "dopants": {"Ga": {"effective_coordination_number": 4.09, "oxygen_bond_angstrom": 1.875, "share_of_its_oxygens_on_Si": 0.27, "share_of_its_oxygens_on_Hf": 0.67}, "In": {"effective_coordination_number": 4.87, "oxygen_bond_angstrom": 2.122, "share_of_its_oxygens_on_Si": 0.3, "share_of_its_oxygens_on_Hf": 0.7}}, "Si_O_Si_bridges": 44, "oxygens_on_one_Si": 8, "O_O_bonds": 0}, "structure_from_the_learned_potentials": {"cell_angstrom": [10.5, 10.5, 29.0], "elements": "O Si O O Si Si O O O O O Si O Si O Si O O Si O O O O Si Si O Si O Si O Si O O O Si Si O O Si O O O Si O Si O Si Si Si O O O Si Si O O O Si O O O O O O O Si O O O O O O O O O Hf Hf O O O O O O O O Hf O O O O O O O Hf O O O O O O Hf Hf O O O O Hf O Hf Hf O O O Hf Hf O O O O Hf O O O Hf O Hf O O O Hf Hf Hf O Hf O Hf O Hf Hf Hf Hf O O Hf O O In O O O O In O O O In O Ga O Ga Ga Ga In O", "tags": "10000011001001100010110110111100101010111001000100110000111000100000101021221112222212211222121221111221111112211112122111212222222222111122111111111111111111111111", "positions_angstrom": [[8.341, 9.485, 9.736], [5.124, 1.172, 6.336], [5.323, 3.706, 8.674], [8.865, 1.651, 6.039], [7.66, 2.62, 6.558], [10.136, 1.412, 7.009], [9.638, 3.148, 12.526], [3.96, 0.393, 10.45], [8.237, 4.099, 6.306], [4.528, 6.225, 8.68], [10.22, 7.191, 10.138], [8.641, 9.618, 8.166], [7.549, 8.554, 5.314], [1.778, 3.723, 14.111], [2.229, 3.837, 12.528], [0.167, 6.698, 8.7], [8.772, 8.165, 7.464], [3.753, 8.69, 9.141], [2.935, 10.026, 9.554], [9.89, 0.076, 7.888], [9.06, 1.672, 10.423], [4.933, 1.372, 12.669], [0.75, 8.021, 7.904], [9.671, 7.352, 11.643], [1.114, 9.731, 12.114], [2.434, 0.303, 8.2], [7.221, 8.807, 10.685], [8.114, 7.892, 11.697], [3.463, 4.543, 11.672], [3.236, 4.392, 10.06], [5.025, 7.752, 8.725], [9.002, 6.321, 5.496], [6.147, 1.773, 10.393], [10.246, 2.674, 8.038], [10.191, 1.893, 11.627], [6.013, 2.256, 8.871], [0.186, 0.556, 12.335], [3.163, 4.462, 7.277], [9.887, 2.864, 9.602], [3.757, 6.075, 12.166], [6.284, 9.876, 11.462], [3.552, 1.296, 5.956], [1.809, 5.321, 6.975], [0.644, 2.712, 14.632], [9.44, 5.14, 6.524], [1.423, 5.681, 8.528], [2.34, 0.419, 6.59], [8.943, 4.451, 11.819], [8.935, 7.883, 5.856], [7.305, 10.165, 7.442], [1.723, 9.686, 10.605], [0.548, 8.324, 15.492], [4.047, 4.688, 8.669], [1.264, 8.144, 6.355], [5.156, 1.198, 7.974], [0.493, 4.634, 6.254], [6.218, 7.864, 9.826], [5.313, 0.677, 11.265], [0.736, 2.577, 10.529], [9.471, 5.82, 8.002], [0.996, 1.225, 6.184], [10.416, 8.448, 5.451], [9.636, 5.864, 12.286], [2.024, 6.709, 6.108], [6.22, 2.295, 5.846], [6.49, 9.203, 6.393], [7.465, 2.416, 8.162], [5.609, 8.139, 7.249], [7.384, 4.516, 12.297], [2.268, 9.375, 6.068], [9.195, 4.251, 10.184], [5.518, 10.246, 5.659], [4.526, 5.055, 23.636], [5.617, 7.343, 17.68], [7.01, 10.303, 21.868], [8.485, 3.304, 23.255], [10.078, 6.97, 19.265], [8.122, 10.381, 19.128], [0.298, 0.635, 17.517], [1.76, 3.3, 21.869], [4.528, 8.552, 23.632], [7.007, 3.305, 21.872], [9.733, 3.312, 21.668], [4.528, 1.554, 23.632], [3.213, 5.126, 19.461], [5.895, 5.055, 22.162], [4.486, 10.306, 21.675], [7.898, 1.804, 16.617], [2.521, 0.445, 15.886], [1.76, 6.8, 21.871], [2.086, 1.548, 23.682], [9.78, 1.556, 23.621], [5.663, 10.161, 17.993], [0.647, 5.051, 22.154], [2.669, 0.324, 19.03], [7.34, 8.555, 23.683], [2.085, 5.048, 23.684], [0.268, 1.59, 20.029], [3.258, 8.057, 15.57], [5.335, 1.576, 19.967], [4.679, 3.688, 16.046], [0.65, 8.55, 22.152], [4.482, 6.806, 21.677], [9.558, 8.665, 17.907], [0.416, 8.599, 20.044], [7.98, 2.9, 19.28], [4.532, 3.489, 19.541], [1.416, 5.253, 14.57], [4.671, 6.806, 19.466], [0.65, 1.55, 22.151], [7.341, 1.553, 23.682], [3.385, 8.245, 19.372], [0.797, 6.353, 17.587], [4.333, 10.019, 19.544], [1.788, 4.596, 18.162], [2.086, 8.552, 23.683], [2.253, 9.846, 13.304], [7.009, 6.803, 21.873], [1.763, 10.301, 21.866], [5.416, 8.247, 15.784], [3.113, 5.264, 16.688], [5.905, 8.461, 20.046], [9.779, 5.056, 23.628], [9.764, 3.246, 19.561], [9.78, 8.552, 23.623], [8.486, 6.802, 23.256], [4.48, 3.309, 21.677], [9.733, 6.805, 21.667], [7.338, 5.053, 23.686], [3.231, 3.3, 23.261], [8.487, 10.302, 23.253], [5.898, 1.553, 22.161], [9.736, 10.304, 21.667], [3.233, 10.3, 23.259], [9.189, 0.119, 15.116], [7.274, 8.613, 18.394], [2.891, 2.855, 17.977], [1.829, 6.621, 15.862], [3.232, 6.8, 23.261], [5.898, 8.554, 22.16], [10.081, 10.299, 19.32], [8.173, 6.933, 19.118], [0.342, 5.062, 19.852], [7.094, 0.662, 15.155], [5.348, 1.85, 15.703], [5.769, 4.264, 14.517], [9.925, 1.979, 16.077], [7.456, 8.928, 16.296], [7.373, 1.786, 13.634], [4.928, 3.879, 11.998], [0.133, 3.428, 17.698], [5.651, 5.797, 12.968], [5.394, 9.972, 14.796], [3.148, 3.084, 14.809], [5.552, 3.454, 17.843], [3.899, 1.002, 14.402], [5.991, 7.134, 14.398], [9.449, 9.145, 16.128], [0.178, 8.409, 12.37], [2.106, 1.178, 17.585], [6.232, 3.05, 13.04], [1.986, 9.397, 15.073], [6.773, 1.544, 18.35], [5.685, 5.037, 20.073]]}, "structure_after_r2SCAN": {"cell_angstrom": [10.5, 10.5, 29.0], "elements": "O Si O O Si Si O O O O O Si O Si O Si O O Si O O O O Si Si O Si O Si O Si O O O Si Si O O Si O O O Si O Si O Si Si Si O O O Si Si O O O Si O O O O O O O Si O O O O O O O O O Hf Hf O O O O O O O O Hf O O O O O O O Hf O O O O O O Hf Hf O O O O Hf O Hf Hf O O O Hf Hf O O O O Hf O O O Hf O Hf O O O Hf Hf Hf O Hf O Hf O Hf Hf Hf Hf O O Hf O O In O O O O In O O O In O Ga O Ga Ga Ga In O", "tags": "10000011001001100010110110111100101010111001000100110000111000100000101021221112222212211222121221111221111112211112122111212222222222111122111111111111111111111111", "positions_angstrom": [[8.352, 9.475, 9.737], [5.124, 1.172, 6.336], [5.323, 3.706, 8.674], [8.865, 1.651, 6.039], [7.66, 2.62, 6.558], [10.136, 1.412, 7.009], [9.984, 3.177, 12.554], [3.969, 0.397, 10.447], [8.237, 4.099, 6.306], [4.528, 6.225, 8.68], [10.22, 7.202, 10.128], [8.641, 9.618, 8.166], [7.549, 8.554, 5.314], [2.218, 3.361, 14.08], [2.618, 3.515, 12.507], [0.167, 6.698, 8.7], [8.772, 8.165, 7.464], [3.753, 8.69, 9.141], [2.942, 10.028, 9.546], [9.89, 0.076, 7.888], [9.189, 1.732, 10.506], [5.104, 1.336, 12.617], [0.75, 8.021, 7.904], [9.72, 7.349, 11.645], [1.217, 9.671, 12.102], [2.434, 0.303, 8.2], [7.249, 8.742, 10.661], [8.142, 7.834, 11.682], [3.713, 4.394, 11.658], [3.288, 4.396, 10.081], [5.025, 7.752, 8.725], [9.002, 6.321, 5.496], [6.228, 1.677, 10.343], [10.246, 2.674, 8.038], [10.403, 1.871, 11.649], [6.013, 2.256, 8.871], [0.348, 0.521, 12.349], [3.163, 4.462, 7.277], [10.066, 2.841, 9.625], [3.956, 5.868, 12.326], [6.28, 9.786, 11.425], [3.552, 1.296, 5.956], [1.809, 5.321, 6.975], [1.11, 2.269, 14.446], [9.44, 5.14, 6.524], [1.423, 5.681, 8.528], [2.34, 0.419, 6.59], [9.228, 4.43, 11.824], [8.935, 7.883, 5.856], [7.305, 10.165, 7.442], [1.729, 9.648, 10.559], [1.04, 8.006, 15.321], [4.047, 4.688, 8.669], [1.264, 8.144, 6.355], [5.156, 1.198, 7.974], [0.493, 4.634, 6.254], [6.249, 7.812, 9.794], [5.363, 0.607, 11.208], [0.933, 2.452, 10.472], [9.471, 5.82, 8.002], [0.996, 1.225, 6.184], [10.416, 8.448, 5.451], [9.787, 5.883, 12.324], [2.024, 6.709, 6.108], [6.22, 2.295, 5.846], [6.49, 9.203, 6.393], [7.465, 2.416, 8.162], [5.609, 8.139, 7.249], [7.656, 4.377, 12.196], [2.268, 9.375, 6.068], [9.52, 4.282, 10.199], [5.518, 10.246, 5.659], [5.234, 4.8, 23.463], [6.217, 7.067, 17.532], [7.719, 10.048, 21.696], [9.194, 3.049, 23.082], [10.721, 6.708, 19.104], [8.73, 10.105, 18.942], [0.91, 0.363, 17.396], [2.469, 3.045, 21.697], [5.237, 8.297, 23.46], [7.716, 3.05, 21.7], [10.441, 3.057, 21.495], [5.237, 1.298, 23.46], [3.894, 4.872, 19.288], [6.604, 4.8, 21.99], [5.194, 10.051, 21.503], [8.441, 1.638, 16.362], [3.068, 0.097, 15.823], [2.469, 6.545, 21.699], [2.794, 1.293, 23.51], [10.489, 1.301, 23.449], [6.276, 9.869, 17.789], [1.356, 4.796, 21.982], [3.39, 0.185, 18.893], [8.049, 8.3, 23.511], [2.794, 4.793, 23.512], [0.939, 1.311, 19.864], [3.773, 7.833, 15.383], [6.051, 1.33, 19.789], [5.175, 3.436, 15.98], [1.359, 8.295, 21.98], [5.19, 6.551, 21.504], [10.165, 8.397, 17.736], [1.07, 8.341, 19.861], [8.708, 2.553, 19.063], [5.231, 3.249, 19.381], [1.789, 4.851, 14.598], [5.307, 6.552, 19.315], [1.359, 1.295, 21.979], [8.05, 1.298, 23.51], [4.045, 8.019, 19.211], [1.429, 6.103, 17.431], [4.999, 9.774, 19.382], [2.45, 4.373, 17.998], [2.794, 8.297, 23.51], [2.449, 9.655, 13.176], [7.718, 6.548, 21.7], [2.472, 10.046, 21.694], [5.931, 8.028, 15.682], [3.728, 5.074, 16.506], [6.574, 8.204, 19.88], [10.487, 4.801, 23.456], [10.459, 2.974, 19.4], [10.489, 8.297, 23.451], [9.195, 6.547, 23.084], [5.189, 3.054, 21.505], [10.442, 6.55, 21.495], [8.047, 4.798, 23.513], [3.94, 3.044, 23.089], [9.195, 10.047, 23.08], [6.606, 1.298, 21.988], [10.445, 10.049, 21.495], [3.941, 10.045, 23.086], [9.68, -0.164, 14.983], [7.909, 8.315, 18.223], [3.595, 2.64, 17.756], [2.359, 6.353, 15.668], [3.941, 6.545, 23.089], [6.607, 8.299, 21.988], [10.686, 10.025, 19.17], [8.819, 6.66, 18.972], [1.035, 4.806, 19.687], [7.629, 0.466, 14.912], [5.903, 1.593, 15.656], [6.092, 3.999, 14.34], [10.476, 1.675, 15.992], [8.025, 8.578, 16.137], [7.687, 1.565, 13.359], [5.238, 3.791, 11.767], [0.856, 3.127, 17.551], [5.948, 5.613, 12.887], [5.969, 9.736, 14.635], [3.578, 2.788, 14.83], [6.227, 3.276, 17.686], [4.426, 0.756, 14.434], [6.468, 6.868, 14.333], [9.938, 8.814, 15.934], [0.205, 8.411, 12.364], [2.697, 0.972, 17.469], [6.529, 2.874, 12.826], [2.444, 9.132, 14.922], [7.41, 1.277, 18.128], [6.374, 4.792, 19.907]]}, "run_times": ["melt and quench of 2 cells with the learned potential PET-MAD, 64 runs (164 atoms): 2,065 to 4,685 s each on 4 vCPUs (AMD EPYC, Intel Xeon).", "r²SCAN relaxation, 128 runs (164 atoms): 97 to 764 s each on 16 vCPUs (AMD EPYC, Intel Xeon).", "HSE06 single point, 4 runs (164 atoms): 404 to 773 s each on 16 vCPUs (AMD EPYC, Intel Xeon)."]}